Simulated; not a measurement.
{"formula": "Th2CP", "space_group": "R-3m", "property": "Bader charges", "method": {"name": "r²SCAN, with Bader's analysis of the density", "program": "our DFT code", "known_error": "In our tests on over 100 crystals, our DFT code's and VASP's mean charges of an element differed by 0.01 e in the median, and by about 0.3 e at most, in perchlorates, where our DFT code's match a calculation with all the electrons."}, "notes": ["A Bader charge is not an oxidation state: in a salt it's usually smaller, and in an alloy it also counts how the atoms share the space.", "Our own script averages the atoms' charges, and gives any maximum of the density on a bond between two like atoms of a non-metal or metalloid to those atoms.", "Electrons between the atoms, as in an electride, count as an atom's unless the density has a maximum there.", "The values leave out spin–orbit coupling."], "values": {"mean_charges_e": {"Th": 1.96, "C": -2.15, "P": -1.77}, "mean_basin_volumes_Å3": {"Th": 21.8, "C": 18.9, "P": 26.7}}, "structure": {"cell": {"a": 3.941, "c": 19.898}, "sites": [["Th", "6c", 0, 0, 0.2597], ["C", "3a", 0, 0, 0], ["P", "3b", 0, 0, 0.5]], "relaxed_in": "r²SCAN", "starting_structure": "a calculated one from the Alexandria database"}, "ground_state": {"method": "r²SCAN", "program": "our DFT code", "energy_above_hull_meV_per_atom": 0, "magnetic_order": "none"}, "run_times": {"this_property": ["Our DFT code, r²SCAN single point with Bader charges (4 atoms, 2,704 k-points): 18 s on 4 vCPUs (Intel Xeon)."]}}